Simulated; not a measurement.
{"formula": "Rb2KGaSb2", "space_group": "Ibam", "property": "refractive index and optical absorption", "method": {"name": "r²SCAN+rVV10 by independent particles, moved to HSE06's gap, without excitons, local fields, phonons or spin–orbit coupling", "program": "dft", "known_error": "In our tests on 54 crystals with direct gaps over 1.2 eV, it missed the refractive index measured below the gap by 3% on average, while Abbe numbers were about a quarter too high, and absorption near the edge was often only half the measured."}, "notes": ["If p, d or f levels of Sb form a band edge, spin–orbit coupling mixes them, which can shrink the spread between polarisations.", "The onsets share the error of HSE06's gap. In our tests on 150 semiconductors to which it gave 1 to 4 eV, HSE06 missed the measured gap by 0.3 eV on average, and was up to about 1 eV too narrow in ionic ones.", "The remaining notes are on the crystal's structure and ground state.", "Without spin–orbit coupling, a narrow gap in r²SCAN+rVV10 of a compound of Sb, Te, Hg or Tl can be too wide as well as too narrow."], "caution": "Some of these results are doubtful; see the notes after them.", "values": {"refractive_index_at_long_wavelengths": 2.77, "electronic_permittivity": 7.65, "refractive_index_at_589_nm": 3.23, "refractive_index_at_589_nm_by_polarisation": {"along a": 3.31, "along b": 2.93, "along c": 3.43}, "birefringence_at_long_wavelengths": 0.182, "birefringence_at_589_nm": 0.494, "abbe_number": null, "onset_of_direct_absorption_at_1_per_μm_eV": 1.46, "onset_above_band_gap_eV": 0.13, "onset_of_direct_absorption_at_10_per_μm_eV": 1.75, "direct_absorption_at_589_nm_per_μm": 13, "efficiency_of_an_ideal_solar_cell_0.5_μm_thick_by_direct_absorption_percent": 29.3}, "structure": {"cell": {"a": 8.161, "b": 15.448, "c": 7.308}, "sites": [["Rb", "8j", 0.2238, 0.3294, 0], ["K", "4a", 0, 0, 0.25], ["Ga", "4b", 0.5, 0, 0.25], ["Sb", "8j", 0.1847, 0.5912, 0]], "relaxed_in": "r²SCAN+rVV10", "starting_structure": "a calculated one from the Open Quantum Materials Database"}, "ground_state": {"method": "r²SCAN+rVV10", "program": "dft", "energy_above_hull_meV_per_atom": 10, "magnetic_order": "none"}, "notes_on_the_results": {"notes": ["Every transition is moved up by 0.26 eV, which makes the least direct gap 1.39 eV, as in HSE06. The band gap in HSE06 is 1.33 eV, and without phonons nothing is absorbed between the two.", "The transition across r²SCAN+rVV10's least direct gap, at Γ, is allowed: its Kane energy 2|p|²/m is 2.61 eV, as a mean over polarisations (7.8 along a, 0.00 along b and 0.00 along c). That is summed over the 2 transitions within about 0.03 eV of the lowest. Another strong transition lies only 0.04 eV higher, and isn't counted.", "Some polarisation reaches 1 per μm at 1.43 eV, and at 1.56 eV all of them do, a spread of 0.14 eV. By axis, it is first reached at 1.43 eV along a, 1.46 eV along b and 1.56 eV along c.", "Up to 8 eV, the mean ε₂, smoothed by 0.1 eV, has a peak of 12 at 3.4 eV.", "Light of 589 nm lies above the direct gap, so the index there is the real part of a complex one, which we haven't tested and which can change fast with the wavelength. The mean index doesn't rise from 656 nm to 486, where it is 3.23 and 3.11, so it has no Abbe number.", "Sunlight (AM1.5G) offers 35.2 mA/cm² above the band gap of 1.33 eV, of which a film 500 nm thick on a mirror, with no reflection at its front, absorbs 30.7 by direct transitions. With only the radiative loss of a perfect absorber with that gap, a film's efficiency would be 29.3%.", "Spin–orbit coupling, which is left out, narrows the least direct gap by 0.18 eV, and may move the onsets by as much."]}, "run_times": {"this_property": ["HSE06 single point with band energies (12 atoms, 32 k-points, bands at 7 k-points): 53 s on 16 vCPUs (Intel Xeon).", "r²SCAN+rVV10 single point with independent-particle optics (12 atoms, 48 k-points, 24-point k-mesh for the optics, 148 bands, k·p interpolation between the k-points): 2.3 min on 4 vCPUs (Intel Xeon).", "r²SCAN+rVV10 single point with independent-particle optics (12 atoms, 48 k-points, 1 k-point for the optics, 22 empty bands): 78 s on 4 vCPUs (Intel Xeon).", "Together these used 29 vCPU-minutes."]}}